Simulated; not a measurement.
{"formula": "RbAgTe", "space_group": "Pmma", "property": "orbital make-up of the electronic states", "method": {"name": "r²SCAN+rVV10, with Löwdin's projections of the states", "program": "our DFT code", "known_error": "In our tests on 61 crystals, our DFT code and VASP agreed within 0.05 eV on a centre and 1 point on a share nine times in ten, but another choice of orbitals often changes a share by 10 to 60% of itself, and typically moves a centre by 0.1 eV, or by 0.3 for an early metal's d and 0.7 for a metal's p."}, "notes": ["Our DFT code projects the states on free atoms' orbitals, made orthogonal by Löwdin's method, and our own script averages over energy, so counts and shares are approximate.", "A shell's centre is the mean energy of the middle 80% of its filled states, over all its element's atoms, and its marks are the means around their 10% and 90% points. Its count includes its share of the bonds, so a formally empty shell has one too.", "Energies are from the valence-band top, and states are counted down to −12 eV, or −17 for Rb 4p, Te 5s and Te 5p. A shell may have gaps between its marks, so its centre is a mean and needn't be a level. Weight in a distant band can pull a mark far out, and the centre too.", "The shares of the highest filled and the lowest empty state are means over any states that are degenerate with them. Those within 0.3 eV can differ, since a flatter band nearby can outweigh that state.", "These states are calculated without spin–orbit coupling, which would split Rb 4p and Te 5p.", "The remaining notes are on the crystal's structure and ground state.", "r²SCAN+rVV10 puts Cu's and Ag's filled d levels too high, so such a compound's gap is typically 0.6 to 1.1 eV too narrow, and can close."], "caution": "Some of these results are doubtful; see the notes after them.", "structure": {"cell": {"a": 5.733, "b": 4.947, "c": 7.642}, "sites": [["Rb", "2e", 0.25, 0, 0.3156], ["Ag", "2b", 0, 0.5, 0], ["Te", "2f", 0.25, 0.5, 0.708]], "relaxed_in": "r²SCAN+rVV10", "starting_structure": "a calculated one, made by putting other elements into a structure from the Materials Project or the Crystallography Open Database and relaxing it with the learned potential PET-OMat"}, "values": {"filled_shells": {"Rb 4p": {"electrons_per_atom": 6.0, "centre_eV": -11.42, "lower_mark_eV": -11.6, "upper_mark_eV": -11.2}, "Ag 4d": {"electrons_per_atom": 9.9, "centre_eV": -4.17, "lower_mark_eV": -4.9, "upper_mark_eV": -3.2}, "Te 5s": {"electrons_per_atom": 1.8, "centre_eV": -10.4, "lower_mark_eV": -11.1, "upper_mark_eV": -8.1}, "Te 5p": {"electrons_per_atom": 5.0, "centre_eV": -1.6, "lower_mark_eV": -4.0, "upper_mark_eV": -0.7}}, "shares_within_0.3_eV_of_the_valence_band_top_percent": {"Te 5p": 90, "Ag 4d": 7, "the rest": 2}, "shares_within_0.3_eV_of_the_conduction_band_bottom_percent": {"Te 5p": 5, "Te 5s": 2, "the rest": 92}, "shares_of_the_highest_filled_state_percent": {"Te 5p": 92, "Ag 4d": 7, "the rest": 1}, "shares_of_the_lowest_empty_state_percent": {"Te 5s": 2, "the rest": 98}}, "ground_state": {"method": "r²SCAN+rVV10", "program": "our DFT code", "energy_above_hull_meV_per_atom": 66, "magnetic_order": "none"}, "notes_on_the_results": {"notes": ["The highest energy at which Rb 4p holds most of the states is −11.25 eV, and the next band begins 0.35 eV above that.", "The rest of the states lies in shells that aren't named, such as most elements' outer s, or in no orbital, as between the atoms. At the conduction-band bottom it is so large that the named shells are a poor description. Most metals' empty p shells aren't projected on, so their neighbours' counts and shares take in part of that weight.", "The remaining notes are on the crystal's structure and ground state.", "The crystal lies 66 meV per atom above another structure of this formula, one from OQMD in space group P6_3/mmc."]}, "run_times": {"this_property": ["Our DFT code, r²SCAN+rVV10 single point with density of states (6 atoms, 100 k-points, 880-point k-mesh for the density of states): 25 s on 16 vCPUs (Intel Xeon)."]}}